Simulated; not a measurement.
{"formula": "BaFeF4", "space_group": "Cmc2_1", "property": "the electronic and static permittivities, Born charges and optical vibrations at Γ", "method": {"name": "the dielectric response, starting from the crystal as relaxed in r²SCANh", "program": "our DFT code", "run_in": "r²SCAN, with HSE06's ε∞", "as_run": ["A magnet's response isn't set up here in r²SCANh, so the crystal was relaxed again in r²SCAN. Its cell is then 0.1% larger, and its gap on the k-mesh is 1.39 eV."], "in_general": "Perturbation theory gives the electronic permittivity and, except in most magnets, the Born charges. Where it can't take the ground state's functional, another stands in. Harmonic vibrations give the ions' part. Against measurements, r²SCAN's electronic permittivity was typically 5% off (HSE06's 2%), at worst 31% high or 66% low, and the top frequency 3%. Across 120 crystals, r²SCAN's static permittivity was typically 4% off below 20, and 21% above. Our DFT code gives the electrons' response and force constants. A repeat uses VASP. Our own scripts take slopes where runs give only forces or Berry phases, impose symmetry and sum rules, find the modes, and apply Gonze and Lee's formulas.", "caveats": ["Our DFT code calculated the vibrations at Γ and the Born charges in r²SCAN, from the forces and the Berry phases with atoms moved, for the relaxed crystal, in its magnetic order and averaged over that order's domains. Perturbation theory here doesn't take that functional with spin, so the electronic permittivity is HSE06's, on the same structure. In our tests HSE06's electronic permittivity was 5% below the measured one in MnO, and 7 to 25% below PBEsol+U's in four oxides."]}, "notes": ["A magnet's response isn't set up here in r²SCANh, so the crystal was relaxed again in r²SCAN. Its cell is then 0.1% larger, and its gap on the k-mesh is 1.39 eV.", "Our DFT code calculated the vibrations at Γ and the Born charges in r²SCAN, from the forces and the Berry phases with atoms moved, for the relaxed crystal, in its magnetic order and averaged over that order's domains. Perturbation theory here doesn't take that functional with spin, so the electronic permittivity is HSE06's, on the same structure. In our tests HSE06's electronic permittivity was 5% below the measured one in MnO, and 7 to 25% below PBEsol+U's in four oxides."], "structure": {"cell": {"a": 4.28, "b": 14.831, "c": 5.701}, "sites": [["Ba", "4a", 0, 0.1502, 0], ["Fe", "4a", 0, 0.4122, 0.0344], ["F", "4a", 0, 0.083, 0.5376], ["F", "4a", 0, 0.3026, 0.2376], ["F", "4a", 0, 0.3247, 0.762], ["F", "4a", 0, 0.4691, 0.3829]], "relaxed_in": "r²SCANh", "starting_structure": "a measured one from the Crystallography Open Database"}, "values": {"electronic_permittivity": "2.37 (in HSE06, on the structure from r²SCAN)", "static_permittivity": 10.6, "refractive_index": "1.54 (in HSE06, on the structure from r²SCAN)", "birefringence": "0.037 (in HSE06, on the structure from r²SCAN)", "lowest_optical_vibration_at_Γ_in_cm⁻¹": "59 (in r²SCAN)", "highest_vibration_at_Γ_without_the_longitudinal_shift_in_cm⁻¹": "493 (in r²SCAN)", "highest_vibration_at_Γ_with_the_longitudinal_shift_in_cm⁻¹": 531}, "notes_on_the_results": {"notes": ["Electronic permittivity ε∞, with the ions held: 2.42 along a, 2.31 along b and 2.38 along c, with a mean of 2.37. Well below the gap and above the vibrations, the mean gives a refractive index of 1.540, and the birefringence is 0.037.", "Born charges in e, as means over directions: Ba +2.70 (principal values +2.38, +2.81 and +2.90), Fe +2.24, F1 −1.22 (principal values −1.81, −1.02 and −0.81), F2 −1.27 (principal values −1.45, −1.24 and −1.12), F3 −1.27 (principal values −1.52, −1.21 and −1.08), F4 −1.18 (principal values −1.68, −0.98 and −0.89). For a shift and a field along c they are +2.72, +2.21, −0.99, −1.25, −1.46 and −1.23.", "Static permittivity, with the ions free and the cell held: 8.14 along a, 13.6 along b and 10.2 along c, with a mean of 10.6. Of the 8.26 that the ions add to the mean, 2.14 comes from the vibration at 59 cm⁻¹ (kinetic energy 65% Ba and 26% F), 1.24 from that at 209 cm⁻¹ (71% F and 24% Fe) and 0.82 from that at 87 cm⁻¹ (50% F, 30% Ba and 20% Fe). The polar vibrations' mean frequency, weighted by what each adds and taken over inverse squares, is 92 cm⁻¹.", "Optical vibrations at Γ, without the longitudinal shift, run from 59 to 493 cm⁻¹, and number 33. The lowest one's kinetic energy is 65% Ba and 26% F, and the highest one's 91% F. With the field that a long polar wave brings, the highest frequency in any direction is 531 cm⁻¹, and that vibration's kinetic energy is 73% F and 26% Fe.", "For comparison, the crystal was relaxed again and calculated wholly in PBEsol, with a U of 3.5 eV on Fe. Its volume there is 0.2% smaller. That gives a mean electronic permittivity of 2.61 and a static one of 11.6, with the lowest vibration at 57 cm⁻¹."]}, "run_times": {"this_calculation": ["Our DFT code, r²SCAN single point (24 atoms, 24 k-points, spin-polarised): 22 s on 4 vCPUs (AMD EPYC).", "Our DFT code, r²SCAN single point (24 atoms, 120 k-points, spin-polarised): 32 s on 16 vCPUs (AMD EPYC).", "Our DFT code, r²SCAN relaxation (24 atoms, 24 k-points, spin-polarised, 5 steps): 84 s on 16 vCPUs (Intel Xeon).", "Our DFT code, r²SCAN single point with band energies, 2 runs (24 atoms, 120 k-points, spin-polarised): 40 s (bands at 24 k-points) and 52 s (bands at 86 k-points) on 16 vCPUs (AMD EPYC).", "Our DFT code, r²SCAN finite-difference Γ-point phonons with their ground state (24 atoms, 60 k-points, spin-polarised): 51 min on 16 vCPUs (AMD EPYC).", "Our DFT code, r²SCAN single point with Berry-phase polarisation, 37 runs (24 atoms, 175 k-points, spin-polarised): 1.7 to 13 min each on 16 vCPUs, summing to 3.6 h.", "Our DFT code, HSE06 single point (24 atoms, 24 k-points, spin-polarised): 3.5 min on 16 vCPUs (Intel Xeon).", "Our DFT code, HSE06 DFPT permittivity and Born charges with their ground state (24 atoms, 24 k-points, spin-polarised): 26 min on 32 vCPUs (AMD EPYC).", "Our DFT code, PBEsol+U single point, 4 runs (24 atoms, spin-polarised): from 10 s (18 k-points, light settings) to 20 s (24 k-points) on 4 vCPUs (AMD EPYC), summing to 56 s.", "Our DFT code, PBEsol+U single point (24 atoms, 120 k-points, spin-polarised): 15 s on 16 vCPUs (AMD EPYC).", "Our DFT code, PBEsol+U search for the lowest filling of the orbitals, 2 runs (24 atoms, 8 k-points, spin-polarised, light settings): 9 to 31 s each on 4 vCPUs (AMD EPYC).", "Our DFT code, PBEsol+U relaxation (24 atoms, 24 k-points, spin-polarised, 8 steps): 17 s on 16 vCPUs (AMD EPYC).", "Our DFT code, PBEsol+U single point with band energies, 2 runs (24 atoms, 120 k-points, spin-polarised): 35 s (bands at 19 k-points) and 63 s (bands at 85 k-points) on 16 vCPUs (AMD EPYC).", "Our DFT code, PBEsol+U DFPT Γ-point phonons, permittivity and Born charges with their ground state (24 atoms, 24 k-points, spin-polarised): 54 min on 16 vCPUs (AMD EPYC).", "Together these used 103 vCPU-hours."]}}